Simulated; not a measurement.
{"formula": "C24H20Cl2O2", "space_group": "P-1", "property": "Bader charges", "method": {"name": "r²SCAN+rVV10, with Bader's analysis of the density", "program": "our DFT code", "known_error": "In our tests on over 100 crystals, our DFT code's and VASP's mean charges of an element differed by 0.01 e in the median, and by about 0.3 e at most, in perchlorates, where our DFT code's match a calculation with all the electrons."}, "notes": ["Sites are numbered by element in the order of the structure's list, and are given only where an element's atoms differ by 0.05 e or more.", "A Bader charge is not an oxidation state: in a salt it's usually smaller, and in an alloy it also counts how the atoms share the space.", "Our own script averages the atoms' charges, and gives any maximum of the density on a bond between two like atoms of a non-metal or metalloid to those atoms.", "The remaining notes are on the crystal's structure and ground state.", "In a crystal of molecules, the gap in r²SCAN+rVV10 was typically 35 to 45% narrower than by G₀W₀ in our tests."], "values": {"mean_charges_e": {"C": 0.07, "H": 0.05, "O": -1.18, "Cl": -0.23}, "charges_of_unlike_sites_e": {"C1": -0.02, "C2": 0.03, "C3": 0.02, "C4": 0.0, "C5": -0.06, "C6": -0.03, "C7": -0.04, "C8": -0.01, "C9": 1.02, "C10": 0.02, "C11": -0.03, "C12": -0.02, "H1": 0.02, "H2": 0.09, "H3": 0.03, "H4": 0.07, "H5": 0.1, "H6": 0.07, "H7": 0.08, "H8": 0.04, "H9": 0.03, "H10": 0.01}, "mean_basin_volumes_Å3": {"C": 9.7, "H": 6.4, "O": 18.4, "Cl": 29.0}}, "structure": {"cell": {"a": 5.885, "b": 7.557, "c": 10.866, "alpha": 82.62, "beta": 75.42, "gamma": 82.93}, "sites": [["C", "2i", 0.0515, 0.3282, 0.3353], ["C", "2i", 0.0151, 0.7662, 0.4408], ["C", "2i", 0.1215, 0.3175, 0.4487], ["C", "2i", 0.1022, 0.3238, 0.0239], ["C", "2i", 0.1145, 0.6132, 0.9001], ["C", "2i", 0.1541, 0.744, 0.6679], ["C", "2i", 0.2086, 0.1354, 0.0481], ["C", "2i", 0.2196, 0.4394, 0.9228], ["C", "2i", 0.2364, 0.7323, 0.7873], ["C", "2i", 0.2205, 0.84, 0.4411], ["C", "2i", 0.2876, 0.8283, 0.5553], ["C", "2i", 0.4574, 0.3763, 0.8438], ["H", "2i", 0.1011, 0.062, 0.1307], ["H", "2i", 0.1575, 0.3924, 0.2488], ["H", "2i", 0.2267, 0.0598, 0.966], ["H", "2i", 0.2791, 0.3746, 0.4527], ["H", "2i", 0.3225, 0.9074, 0.3543], ["H", "2i", 0.384, 0.134, 0.0649], ["H", "2i", 0.4452, 0.8845, 0.5602], ["H", "2i", 0.4042, 0.612, 0.1073], ["H", "2i", 0.4674, 0.2355, 0.8285], ["H", "2i", 0.5009, 0.4531, 0.7502], ["O", "2i", 0.4025, 0.8117, 0.792], ["Cl", "2i", 0.0742, 0.2233, 0.7002]], "relaxed_in": "r²SCAN+rVV10", "starting_structure": "a measured one from the Crystallography Open Database"}, "ground_state": {"method": "r²SCAN+rVV10", "program": "our DFT code", "energy_above_hull_meV_per_atom": 184, "magnetic_order": "none"}, "notes_on_the_results": {"notes": ["The remaining notes are on the crystal's structure and ground state.", "Its volume ends 9% smaller and its cell's b ends 7% shorter than in the measured structure from which it began. The calculation leaves out thermal and zero-point expansion."]}, "run_times": {"this_property": ["Our DFT code, r²SCAN+rVV10 single point with Bader charges (48 atoms, 105 k-points): 30 s on 16 vCPUs (AMD EPYC)."]}}